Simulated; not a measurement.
{"formula": "MnGeS3", "space_group": "P2_1/c", "property": "magnetic ordering temperature, exchange couplings and magnons", "method": {"name": "r²SCAN linear response, with a classical Monte Carlo", "program": "The DFT code and UppASD 6.0.2"}, "notes": ["These values belong to the calculated collinear order, which may well not be the real one, and another order would have others.", "The spins are turned slightly, with all the electrons free to relax, and the energy is mapped on E = −Σ J e·e over pairs of unit vectors, so a positive J favours parallel spins.", "The model leaves out anisotropy, which can hold a collinear order against a small gain.", "The Curie–Weiss temperature is much rougher than an ordering temperature, and can have the wrong sign where couplings compete.", "A coupling's neighbours are the number of such pairs that an atom of its first site has, on average.", "With the same couplings, quantum spins S would have mean-field and Curie–Weiss temperatures (S + 1)/S times as large as these classical ones.", "The remaining notes are on the crystal's structure and ground state.", "A non-collinear magnetic order, of which none was calculated, may be lower.", "Without a U, the gap in r²SCAN+rVV10 of a compound with moments on an open d shell can be several times too narrow.", "r²SCAN+rVV10 can choose the wrong magnetic order, or give one to a crystal that really has none."], "caution": "Some of these results are doubtful; see the notes after them.", "structure": {"cell": {"a": 8.57, "b": 8.349, "c": 6.698, "beta": 93.41}, "sites": [["Mn", "4e", 0.011, 0.066, 0.2147], ["Ge", "4e", 0.3041, 0.6971, 0.4934], ["S", "4e", 0.0816, 0.6631, 0.9577], ["S", "4e", 0.2148, 0.0532, 0.9764], ["S", "4e", 0.4651, 0.7544, 0.7534]], "relaxed_in": "r²SCAN+rVV10", "starting_structure": "a calculated one from the Open Quantum Materials Database"}, "values": {"neel_temperature_K": 24, "mean_field_temperature_K": 351, "curie_weiss_temperature_K": -492, "model_keeps_the_order": false, "magnon_bandwidth_meV": null, "mean_spins_with_what_they_induce_μB": {"Mn": 4.9}, "chief_couplings": [{"pair": "Mn–Mn", "distance_Å": 3.07, "neighbours": 1, "spins": "opposed", "J_meV": -78.4}, {"pair": "Mn–Mn", "distance_Å": 3.99, "neighbours": 1, "spins": "opposed", "J_meV": 1.0}, {"pair": "Mn–Mn", "distance_Å": 4.21, "neighbours": 2, "spins": "parallel", "J_meV": -8.1}, {"pair": "Mn–Mn", "distance_Å": 4.54, "neighbours": 2, "spins": "opposed", "J_meV": -14.5}, {"pair": "Mn–Mn", "distance_Å": 11.24, "neighbours": 2, "spins": "opposed", "J_meV": -0.2}]}, "ground_state": {"method": "r²SCAN+rVV10", "program": "dft", "energy_above_hull_meV_per_atom": 62, "magnetic_order": "antiferromagnetic"}, "notes_on_the_results": {"notes": ["In this calculation it is an insulator.", "All of one atom's couplings add up to: Mn +90.2 meV. In such a sum each counts as positive where it favours this order. The model fades them out between 7 and 14 Å, and each sum is of the faded ones, though the chief couplings are given whole. In the model, parallel spins lie 109 meV per spin above this order, with the structure held.", "Cooled in UppASD, the model ends in a spiral or canted state, 0.25 meV per spin below this order. That gain is 0.6% of the cooled state's energy. In that state the Mn–Mn pairs at 4.21 Å that are parallel in this order have a mean cosine of +0.74, and the Mn–Mn pairs at 4.54 Å that are opposed in this order have a mean cosine of −0.84.", "In a classical Monte Carlo (UppASD) the cooled state orders at 24 K, against 351 K in mean field. That state isn't the collinear order that was calculated, but is nearly level with it and has no net moment either, so its temperatures are taken for the crystal's. In one direction its order has next to no stiffness, since its layers or chains are hardly coupled or since couplings cancel, and a lone layer or chain of such spins never quite orders. So the Monte Carlo's figure is only an estimate: the temperature at which the order spreads across the finite sample that was simulated, or across one of its layers. Whether and where the real crystal orders would depend on its anisotropy and on quantum fluctuations, which are left out.", "The response is on a k-mesh of 30 points, with a smearing of 0.05 eV.", "For Cr, Mn, Fe and Ni, r²SCAN's couplings are usually too strong (judging by Alaei et al., arXiv:2504.15764). Classical spins order too low, which partly hides that in the temperature.", "The remaining notes are on the crystal's structure and ground state.", "The crystal's relaxation moved far from the starting structure."]}, "run_times": {"this_property": ["r²SCAN single point (40 atoms, 16 k-points, spin-polarised, light settings): 16 s on 16 vCPUs (AMD EPYC).", "r²SCAN single point with exchange couplings (40 atoms, 30 k-points, spin-polarised): 9.8 min on 16 vCPUs (Intel Xeon).", "UppASD, classical Heisenberg Monte Carlo temperature scan with the model's ground state (8 spins and 408 couplings per cell, supercells of some thousands of spins): 17 min on 2 vCPUs (AMD EPYC).", "UppASD, classical Heisenberg Monte Carlo temperature scan with the model's ground state, repeated with runs 16 times as long (8 spins and 408 couplings per cell, supercells of some thousands of spins): 67 min on 4 vCPUs (Intel Xeon).", "Together these used 7.7 vCPU-hours."]}}